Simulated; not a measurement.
{"formula": "AgTeO3", "space_group": "P2_1/c", "property": "electric field gradients and quadrupole couplings", "method": {"name": "r²SCAN", "program": "dft", "known_error": "In our tests on 74 crystals, 83 quadrupole couplings of various elements lay typically 10% from the measured ones, and within 25% four times in five, though small ones can be far off."}, "notes": ["The gradients are for atoms at rest. Vzz is the tensor's principal value of largest size. A coupling is the size of eQVzz/h, for the isotope's tabulated quadrupole moment Q (Stone, IAEA, INDC(NDS)-0833, 2021). A site's number counts its element's sites in the structure's order.", "Spin–orbit coupling is left out, which can move the gradients at and beside Te. In our tests it moved some heavy elements' by next to nothing, and Bi's in Bi₂Se₃ by over half.", "The remaining notes are on the crystal's structure and ground state.", "r²SCAN puts Cu's and Ag's filled d levels too high, so such a compound's gap is typically 0.8 to 1.5 eV too narrow, and can close."], "caution": "Some of these results are doubtful; see the notes after them.", "structure": {"cell": {"a": 5.963, "b": 11.628, "c": 9.058, "beta": 118.91}, "sites": [["Ag", "4e", 0.0689, 0.1749, 0.2188], ["Ag", "4e", 0.1051, 0.6427, 0.0351], ["Te", "4e", 0.4092, 0.1242, 0.0071], ["Te", "4e", 0.4282, 0.5747, 0.8128], ["O", "4e", 0.0894, 0.1871, 0.9395], ["O", "4e", 0.2743, 0.042, 0.4841], ["O", "4e", 0.2745, 0.5367, 0.445], ["O", "4e", 0.3597, 0.1459, 0.7751], ["O", "4e", 0.3884, 0.7399, 0.915], ["O", "4e", 0.4785, 0.0891, 0.2362]], "relaxed_in": "r²SCAN", "starting_structure": "a calculated one from the Materials Project"}, "values": {"sites": {"Ag1": {"Vzz_1e21_V_per_m2": 3.94, "asymmetry": 0.47}, "Ag2": {"Vzz_1e21_V_per_m2": 7.94, "asymmetry": 0.83}, "Te1": {"Vzz_1e21_V_per_m2": -10.9, "asymmetry": 0.74}, "Te2": {"Vzz_1e21_V_per_m2": -51.9, "asymmetry": 0.23}, "O1": {"Vzz_1e21_V_per_m2": 14.4, "asymmetry": 0.2, "Vzz_axis": "towards a neighbouring Te", "isotope": "17O", "quadrupole_coupling_size_MHz": 8.91, "highest_NQR_line_MHz": 2.65}, "O2": {"Vzz_1e21_V_per_m2": 11.0, "asymmetry": 0.17, "Vzz_axis": "towards a neighbouring Te", "isotope": "17O", "quadrupole_coupling_size_MHz": 6.82, "highest_NQR_line_MHz": 2.03}, "O3": {"Vzz_1e21_V_per_m2": -11.8, "asymmetry": 0.76, "Vzz_axis": "at 89° to its shortest bond (to Te)", "isotope": "17O", "quadrupole_coupling_size_MHz": 7.28, "highest_NQR_line_MHz": 2.0}, "O4": {"Vzz_1e21_V_per_m2": 11.9, "asymmetry": 0.88, "Vzz_axis": "at 25° to its shortest bond (to Te)", "isotope": "17O", "quadrupole_coupling_size_MHz": 7.39, "highest_NQR_line_MHz": 1.99}, "O5": {"Vzz_1e21_V_per_m2": 12.7, "asymmetry": 0.55, "Vzz_axis": "towards a neighbouring Te", "isotope": "17O", "quadrupole_coupling_size_MHz": 7.84, "highest_NQR_line_MHz": 2.23}, "O6": {"Vzz_1e21_V_per_m2": 10.1, "asymmetry": 0.57, "Vzz_axis": "at 18° to its shortest bond (to Te)", "isotope": "17O", "quadrupole_coupling_size_MHz": 6.24, "highest_NQR_line_MHz": 1.77}}}, "ground_state": {"method": "r²SCAN", "program": "dft", "energy_above_hull_meV_per_atom": 0, "magnetic_order": "none"}, "notes_on_the_results": {"notes": ["By Löwdin's projections, O1's p orbital along the axis of Vzz holds 1.45 electrons, and the two across it 1.82 each on average; O4's p orbital along the axis of Vzz holds 1.46 electrons, and the two across it 1.79 each on average; O5's p orbital along the axis of Vzz holds 1.46 electrons, and the two across it 1.81 each on average. These counts move charge from anions to cations, so they compare only between sites with like neighbours, and to about 0.03 electron. In our tests such counts followed large changes of a gradient, but not always those of about 10%.", "Where the asymmetry is near 1, Vzz's sign and axis say little."]}, "run_times": {"this_property": ["r²SCAN single point with electric field gradients (40 atoms, 84 k-points): 42 s on 16 vCPUs (Intel Xeon).", "r²SCAN single point (40 atoms, 84 k-points): 54 s on 16 vCPUs (Intel Xeon).", "Together these used 26 vCPU-minutes."]}}